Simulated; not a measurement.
{"formula": "NdRh4B4", "space_group": "P4_2/nmc", "property": "relaxed structure and formation energy", "method": {"name": "r²SCAN", "program": "our DFT code", "known_error": "On compounds of trivalent lanthanides with 4f in the core in our tests, it missed measured volumes by 1.5% and five formation enthalpies by 0.1 eV per atom on average. Its competing phases and elements may have used one too. Put on one zero, their energies agreed within 0.13 meV per atom in nine of ten, but about one magnetic run in fifty ended in another state."}, "notes": ["A learned potential took the relaxation's first steps, and DFT finished it. No distortion of lower symmetry was looked for, except any that an order of spins or orbitals brings, so the crystal may be unstable against one.", "The hull is built from a list of measured and predicted phases of these elements, in the same method. Most of those were relaxed by a learned potential and then loosely by DFT, which in a few left the potential's cell as it was.", "The states at the Fermi level are averaged over about 0.1 eV.", "The formation energy is relative to double hcp Nd, fcc Rh and α-rhombohedral B.", "A real form can lie above another if it is made at high pressure or temperature. DFT can also misrank two forms, as r²SCAN puts rutile above anatase, and hcp Co above bcc.", "Nd is calculated as trivalent, with its 4f electrons held in the core, so their moment and levels are left out. Its PAW file is pslibrary's, regenerated with an added f projector that was set by agreement with VASP.", "Holding 4f in the core leaves false steps in formation energy from one lanthanide to the next. The energy above the hull mostly cancels these steps. A frozen 4f shell overstates the lanthanides' contraction. In our r²SCAN tests against measured cells, insulators' volumes were typically 2% too large with Pr or Nd and 1 to 2% too small with Dy to Tm, against 0.5% too large with Y, La or Lu."], "structure": {"origin_choice": 2, "cell": {"a": 5.343, "c": 7.502}, "sites": [["Nd", "2a", 0.75, 0.25, 0.75], ["Rh", "8g", 0.25, 0.5019, 0.6071], ["B", "8g", 0.25, 0.0806, 0.9029]], "relaxed_in": "r²SCAN", "before_relaxation": {"source": "a calculated one from the Materials Project", "space_group": "P4_2/nmc", "origin_choice": 2, "cell": {"a": 5.376, "c": 7.55}, "sites": [["Nd", "2a", 0.75, 0.25, 0.75], ["Rh", "8g", 0.25, 0.5013, 0.6068], ["B", "8g", 0.25, 0.0815, 0.9017]]}}, "values": {"formation_energy_eV_per_atom": -0.603, "energy_above_hull_meV_per_atom": 49, "band_gap_eV": 0.0, "states_at_fermi_level_per_eV_per_atom": 0.52, "unenhanced_sommerfeld_coefficient_mJ_per_K2_per_mol_of_atoms": 1.22, "density_g_per_cm3": 9.29, "volume_Å3_per_atom": 11.9, "magnetic_order_without_4f_moments": "none", "dimensions_of_bonding": 3, "is_polar": false, "nearest_neighbours_Å": {"B–B": 1.81, "Rh–B": 2.21, "Nd–Rh": 2.99}, "neighbours": {"Nd": "12 Rh (4 at 2.99 and 8 at 3.18 Å) and 12 B (8 at 3.04 and 4 at 3.15 Å)", "Rh": "5 B (2 at 2.21, 2 at 2.23 and 1 at 2.26 Å), 6 Rh at 2.65 to 3.12 Å and 3 Nd (1 at 2.99 and 2 at 3.18 Å)", "B": "1 B at 1.81 Å, 5 Rh (2 at 2.21, 2 at 2.23 and 1 at 2.26 Å) and 3 Nd (2 at 3.04 and 1 at 3.15 Å)"}, "lowest_mixture_of_other_formulas": [{"formula": "Nd2Rh9B6", "space_group": "P6/mmm", "share_of_atoms": 0.708, "formation_energy_eV_per_atom": -0.694, "structure_is_by_analogy": true}, {"formula": "Nd2RhB10", "space_group": "Pbam", "share_of_atoms": 0.181, "formation_energy_eV_per_atom": -0.619, "structure_is_by_analogy": true}, {"formula": "RhB", "space_group": "P6_3/mmc", "share_of_atoms": 0.111, "formation_energy_eV_per_atom": -0.435, "structure_is_from": "the Materials Project"}], "energy_above_that_mixture_meV_per_atom": 49}, "measured": ["The measured magnetic order of its Nd atoms is antiferromagnetic, with moments modulated sinusoidally along [110], by neutron diffraction, at low temperature (Majkrzak et al., Physical Review B, 1982). The calculation holds the 4f electrons of Nd in the core, and so leaves out their moments.", "The measured ordered moment of its Nd atoms is 3.4 ± 0.5 μB, in a sinusoidally modulated order, at a low temperature, by neutron diffraction (Majkrzak et al., Physical Review B, 1982). The calculation holds the 4f electrons of Nd in the core, and so leaves out their moments.", "The measured Néel temperature of its Nd atoms is about 1.5 K, by neutron diffraction (Majkrzak et al., Physical Review B, 1982). The calculation holds the 4f electrons of Nd in the core, and so leaves out their moments.", "The measured direction of the moments of its Nd atoms is along c, by neutron diffraction (Majkrzak et al., Physical Review B, 1982). The calculation holds the 4f electrons of Nd in the core, and so leaves out their moments.", "The measured superconducting critical temperature is 5.36 K (quoted by Buzea and Yamashita, arXiv:cond-mat/0108265, 2001).", "A real order can be non-collinear, or repeat over a longer distance than any of the few arrangements that are calculated.", "An ordered moment that is measured by neutrons includes the orbital part, and in an antiferromagnet is lowered by zero-point fluctuations of the spins, while a calculated one is the spin within a sphere."], "notes_on_the_results": {"notes": ["Another structure of this formula, one built by analogy with a form of NdIr₄B₄, in space group P4_2/n, lies 49 meV per atom below the crystal. That structure has a formation energy of −0.651 eV per atom and 12.6 Å³ per atom, and is listed with 18 atoms in its primitive cell. On its own mesh of k-points, that structure's gap is zero in r²SCAN.", "The relaxed crystal is itself among the listed phases, one from the Materials Project, and the Materials Project or the COD lists a sample in its space group.", "No lower state came from starting with parallel or opposed spins."]}, "run_times": {"relaxation_and_ground_state": ["The learned potential PET-OMat, first guess at the structure, which DFT may not use (18 atoms): 10 s on 4 vCPUs (AMD EPYC).", "Our DFT code, r²SCAN single point, 8 runs (18 atoms): from 12 s (150 k-points, light settings) to 27 s (150 k-points, spin-polarised, light settings) on 4 vCPUs (AMD EPYC), summing to 2.6 min.", "Our DFT code, r²SCAN single point, 3 runs (18 atoms, 150 k-points, spin-polarised, light settings): 7 to 14 s each on 16 vCPUs (AMD EPYC), summing to 31 s.", "Our DFT code, r²SCAN relaxation (18 atoms, 245 k-points, 5 steps): 13 s on 16 vCPUs (AMD EPYC).", "Our DFT code, r²SCAN single point with band energies (18 atoms, 216 k-points, bands at 123 k-points): 14 s on 16 vCPUs (AMD EPYC).", "Together these used 27 vCPU-minutes."]}}